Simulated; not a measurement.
{"step": "SiCH3* → CH3* + Si*", "covered_by": "C*, 15 in the cell, or 9.8 a nm²", "face": "NbSi₂(10-12)", "about": "Part of a network of reactions for the thermal atomic layer deposition of NbSi2 on itself. The slab was cut from the crystal at rev-vdW-DF2's lattice (a = 4.810, c = 6.607 Å), and is 7.6 Å thick, with its lowest 52% of atoms held and Si outermost. In rev-vdW-DF2 it had the lowest surface energy, by only 1 to 3%, of 24 endings of 6 low-index faces that aren't polar, each in its smallest cell, at chemical potentials midway between those of the film's equilibria with its two neighbouring solids. In rev-vdW-DF2's tests of this slab with Cl, CO and an adatom, a finer k-mesh than the energies' moved an energy of adsorption by up to 0.006 eV (0.5%), a wider cell (where the site was the same) by 0.01 eV (1.0%), and more held layers by 0.03 eV (2.5%), where the percentages are of those energies' mean size.", "method": "Plane-wave PAW DFT in our DFT code. rev-vdW-DF2 made the structures and vibrations, from starts that learned potentials proposed, and r²SCAN+rVV10, optB88-vdW and RPBE are single points on those structures. optB88-vdW is close kin to rev-vdW-DF2, so their agreement shows little. RPBE has no dispersion, so it binds large fragments too weakly, to the slab and to each other. A star marks what is adsorbed. Energies are electronic, with no zero-point energy unless they say so. PET-MAD ran with D3 dispersion. The slab is Nb27Si60, with its lowest 45 atoms held, in a cell of 1.53 nm² by 25 Å, with a dipole correction. Its k-mesh is 2×2 shifted for structures and 3×3 shifted for energies, which are extrapolated from a Gaussian smearing of 0.2 eV. Each energy had a search for lower electronic states. rev-vdW-DF2's also tested for a magnet, and the other methods have spin only where it found one. In a bond or a structure the slab's atoms are marked (s) and the layer's (l), and z is from the slab's highest atom under the layer alone. Atoms count as bonded within 1.22 times the sum of their covalent radii plus 0.1 Å, and hollows of different stacking aren't told apart. Wavenumbers are with the slab held still, so by the reduced mass the stretch of a bond to one of its atoms is too low, by up to about half where that atom is much the lighter. The layer is held still too, so the stretch of a heavy atom's bond to one of its light atoms can be several times too low. The layer's copies are spectators, and whatever the equation names is added to them. Every structure has that same count, which stay whole on the slab but are arranged anew, and its energy is taken against the layer alone, as its own search arranged it, which needn't be the lowest way. What is added can squeeze the spectators into the rest of a small cell, which can cost more than on a wide face at this coverage. Only a metal atom that is added, bare or in a complex, may bond to spectators, and not if one of its ligands is their like. Any other bond to one counts as another species, and so as another step. Whether such a layer would form, or last at a process's temperature, isn't tested here. Each reactant and product is at its lowest found, in a cell of its own with the whole layer.", "the_layer_alone_in_rev-vdW-DF2": {"copies_by_their_bonds": {"C to 2 Nb and 1 Si": 4, "C to 1 Nb and 2 Si": 3, "C to 2 Nb and 3 Si": 3, "C to 1 Nb and 3 Si": 2, "C to 2 Nb and 2 Si": 1, "C to 1 Nb and 4 Si": 1, "C to 3 Nb and 2 Si": 1}, "copies_under_a_slab_atom": 10, "it_rebuilds_the_face": "It moves atoms of the slab by up to about 1.7 Å."}, "search": "The learned potential PET-MAD began 18 scans and 40 guesses with the bonds half made, tried tops in 112 further arrangements of the spectators, and refined the lowest. DFT tried 1 of its lowest paths, and a lower one may exist. Moves between sites, of the spectators too, are taken to be faster than the step.", "known_errors": ["Against 15 barriers of small molecules on Ru, Rh, Ir and NiAl, derived from measurements (three are those of functionals that match molecular beams, one of them RPBE), the mean absolute error was 0.41 eV (46% of the mean size) in rev-vdW-DF2, 0.50 (55%) in r²SCAN+rVV10, 0.35 (39%) in optB88-vdW and 0.16 (18%) in RPBE. On average rev-vdW-DF2 put the 7 from the gas 0.56 eV (77%) too low, the 5 splittings on the surface 0.29 eV (31%) too low and the 3 recombinations 0.28 eV (22%) too high. In rev-vdW-DF2, 29 differences between them of over 0.2 eV (0.87 on average) were 58% off, and 86% had the right sign. So rev-vdW-DF2 missed our pass mark (0.2 eV and 25%, with differences under 50% off and 85% right in sign). RPBE met it. Trends between faces are barely tested. No measured case had a halogen, a precursor or a large ligand, or was on Mo or a silicide.", "That check is of clean faces. Among spectators only two values were checked, water's binding among O on Ru and CO's barrier to burning among O on Rh (with 0.44 of a layer, against the measured 0.5), and the mean absolute error was 0.18 eV (20% of the mean size) in rev-vdW-DF2, 0.33 (37%) in r²SCAN+rVV10, 0.18 (21%) in optB88-vdW and 0.27 (30%) in RPBE. These are too few for a pass.", "A lower arrangement may exist. A fragment that is no step's reactant has seldom had such a start.", "Of 161 random states and tops on covered faces, a search twice as long from another seed found one lower by over 0.1 eV for 29 (18%), by 1.12 eV at most, and only a higher one for 25. It found one for 1 of the 2 that had none.", "In 14 random cases with no spin in the narrower cells, VASP's r²SCAN+rVV10 gave the saddles' heights over their two ends within 0.008 eV of this program's on average (1.0% of their mean size), and 0.04 eV at worst."], "outcome": "The top is a saddle that was converged on DFT's forces, with a negative curvature along its mode. DFT relaxations from its two sides gave the structures before and after it. Those could stop at 0.05 eV/Å, so either may be a shelf and no true minimum.", "top_above_the_reactants_eV": {"covered": {"r²SCAN+rVV10": 1.83, "optB88-vdW": 1.73, "RPBE": 1.76}, "clean": {"rev-vdW-DF2": 1.68, "r²SCAN+rVV10": 1.79, "optB88-vdW": 1.69, "RPBE": 1.82}}, "top_above_the_products_eV": {"covered": {"r²SCAN+rVV10": 3.29, "optB88-vdW": 3.23, "RPBE": 3.09}, "clean": {"rev-vdW-DF2": 1.45, "r²SCAN+rVV10": 1.59, "optB88-vdW": 1.51, "RPBE": 1.49}}, "reaction_energy_eV": {"covered": {"r²SCAN+rVV10": -1.45, "optB88-vdW": -1.5, "RPBE": -1.34, "signs": "agree"}, "clean": {"rev-vdW-DF2": 0.23, "r²SCAN+rVV10": 0.21, "optB88-vdW": 0.18, "RPBE": 0.33}}, "rise_of_the_top_from_the_clean_face_eV": {"r²SCAN+rVV10": 1.47, "optB88-vdW": 1.32, "RPBE": 1.13, "signs": "agree"}, "rates": {"about": "By transition-state theory, at kT/h over the highest in free energy of the top and the two sides, with no tunnelling, diffusion or count of equivalent paths. Where two fragments meet, a constant is per site, and is to be multiplied by both coverages. The adsorbate's atoms vibrate harmonically on a rigid slab, with imaginary modes and those under 50 cm⁻¹ raised to that, which understates the entropy of what is loosely bound. They leave out the layer's own vibrations and the entropy of its arrangements.", "°C": [200, 300, 400], "forward": {"rev-vdW-DF2_zero_point_change_to_the_top_eV": -0.06, "rev-vdW-DF2_prefactor_over_the_top_at_300_°C_per_s": "2.4e+12", "log10_rate_constant_per_s": {"rev-vdW-DF2": [-6.2, -2.9, -0.6], "r²SCAN+rVV10": [-6.6, -3.2, -0.9], "optB88-vdW": [-5.4, -2.3, -0.1], "RPBE": [-5.7, -2.5, -0.3], "range": [1.2, 0.9, 0.8], "range_without_RPBE": [1.2, 0.9, 0.8]}}, "backward": {"rev-vdW-DF2_zero_point_change_to_the_top_eV": -0.04, "rev-vdW-DF2_prefactor_over_the_top_at_300_°C_per_s": "2.1e+12", "log10_rate_constant_per_s": {"rev-vdW-DF2": [-22.7, -16.6, -12.2], "r²SCAN+rVV10": [-22.3, -16.3, -12.0], "optB88-vdW": [-21.7, -15.7, -11.5], "RPBE": [-20.3, -14.5, -10.5], "range": [2.4, 2.1, 1.7], "range_without_RPBE": [1.0, 0.9, 0.7]}}}, "in_rev-vdW-DF2": {"apart": {"SiCH3*": "Si to 3 Si", "CH3*": "C to 1 Si", "Si*": "Si to 1 Nb and 3 Si"}, "along_the_path": {"before": {"eV_against_the_top_on_the_structures_mesh": -1.55, "parting_C1–Si5_Å": 1.88, "bonded": "Si to 3 Si"}, "top": {"eV_against_the_top_on_the_structures_mesh": 0.0, "parting_C1–Si5_Å": 2.25, "bonded": "C to 1 Si; Si to 3 Si"}, "after": {"eV_against_the_top_on_the_structures_mesh": -1.5, "parting_C1–Si5_Å": 3.45, "bonded": "C to 1 Si; Si to 3 Si"}}, "at_the_top": {"bonds_to_the_slab_Å": {"C1–Si(s)": [2.27], "Si5–Si(s)": [2.28, 2.3, 2.46]}, "own_bonds_Å": {"C1–H2": 1.11, "C1–H3": 1.09, "C1–H4": 1.1, "C1–Si5": 2.25}, "bader_charge_e": 0.1, "bader_charges_e": {"C1": -0.53, "H2": 0.03, "H3": 0.04, "H4": 0.05, "Si5": 0.5}, "work_function_eV": {"the_layer_alone": 4.85, "with_it": 4.69}, "wavenumbers_cm-1": "279i 131 176 185 287 314 324 522 670 1129 1359 1367 2883 2990 3073", "to_the_nearest_spectators_Å": ["Si5–C(l) 3.37", "Si5–C(l) 3.44", "Si5–C(l) 3.77"], "structure_Å": "C1 0.00 0.00 1.99; H2 0.77 0.73 1.66; H3 -0.67 0.50 2.70; H4 0.57 -0.82 2.44; Si5 -1.33 -1.46 0.90; Si(s) -0.64 0.45 -0.14; Si(s) 0.27 -2.65 -0.23; Si(s) -2.64 -2.27 -1.02; C(l) 1.74 -1.62 -0.47; C(l) -1.74 1.87 0.12; C(l) 0.35 -4.40 -0.75"}}, "doubts": ["Some of these results are doubtful; see the notes after them."], "notes_on_the_results": {"doubts": ["SiCH3*, with the layer, moves an atom of the slab by about 1.87 Å, so it doesn't simply lie on the face as that was cut.", "CH3*, with the layer, moves an atom of the slab by about 2.09 Å, so it doesn't simply lie on the face as that was cut.", "Si*, with the layer, moves an atom of the slab by about 1.84 Å, so it doesn't simply lie on the face as that was cut.", "In rev-vdW-DF2 1 of 3 starts of Si* didn't stay as they were. The lowest of those moved an atom of the surface by 2.3 Å, 0.15 eV below the given state, which may be short-lived.", "The top, with the layer, moves an atom of the slab by about 1.98 Å, so it doesn't simply lie on the face as that was cut.", "The layer itself may not last. In rev-vdW-DF2 a structure of it in which one of the slab's atoms left its site lay 2.50 eV lower, and was set aside.", "The clean face's top moves distant atoms of the slab by up to 0.74 Å, so its energy may include a change of the face itself."]}, "run_times": ["a search for a fragment's layers with the learned potential PET-MAD (105 atoms): 4,104 s on 16 vCPUs (AMD EPYC).", "anneals by molecular dynamics, and relaxations with a learned potential, and not DFT (102 atoms): 123 s on one shared H100.", "relaxations with a learned potential, and not DFT (102 atoms): 2 s on one shared H100.", "rev-vdW-DF2 relaxation of a slab in our DFT code, 3 runs (102 atoms): 103 to 141 s each on 16 vCPUs (AMD EPYC).", "rev-vdW-DF2 single point on a slab in our DFT code, with a search for lower electronic states, 6 runs (102 to 107 atoms): 35 to 348 s each on 16 vCPUs (AMD EPYC, Intel Xeon).", "a search for a fragment's poses with the learned potential PET-MAD (92 atoms): 267 s on 16 vCPUs (Intel Xeon).", "a search for a step's saddles with the learned potential PET-MAD, 2 runs (92 to 107 atoms): 1,153 to 4,581 s each on 16 vCPUs (AMD EPYC, Intel Xeon).", "a search for a fragment's poses among spectators with the learned potential PET-MAD (107 atoms): 1,016 s on 16 vCPUs (AMD EPYC).", "rev-vdW-DF2 search for a saddle and its ends in our DFT code, with the learned potential PET-MAD choosing the steps (107 atoms): 650 s on 16 vCPUs (Intel Xeon).", "r²SCAN+rVV10 single point on a slab in our DFT code, with a search for lower electronic states, 3 runs (102 to 107 atoms): 316 to 335 s each on 16 vCPUs (Intel Xeon).", "optB88-vdW single point on a slab in our DFT code, with a search for lower electronic states, 3 runs (102 to 107 atoms): 66 to 300 s each on 16 vCPUs (AMD EPYC, Intel Xeon).", "RPBE single point on a slab in our DFT code, with a search for lower electronic states, 3 runs (102 to 107 atoms): 38 to 74 s each on 16 vCPUs (AMD EPYC, Intel Xeon).", "rev-vdW-DF2 force constants of an adsorbate by finite differences in our DFT code (107 atoms): 850 s on 16 vCPUs (Intel Xeon)."]}